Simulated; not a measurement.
{"formula": "Al", "space_group": "Fm-3m", "property": "the elastic constants, and the bulk, shear and Young's moduli", "method": {"name": "small strains, starting from the crystal as relaxed in OFR2", "program": "VASP 6.6.1", "run_in": "OFR2", "as_run": ["VASP strained the relaxed crystal, in OFR2."], "in_general": "The cell is strained slightly along each independent direction, its atoms are relaxed, and the elastic constants are read from the stresses, in the ground state's own method and magnetic order. The moduli are Hill's means for a dense polycrystal at 0 K. They say how a perfect crystal gives at first, and nothing of when it yields or breaks. Our DFT code, VASP or ABINIT gives the forces and stresses, and our own scripts fit the constants to them. Outside our DFT code they also relax the atoms, and they correct VASP's stress for its cutoff."}, "notes": ["VASP strained the relaxed crystal, in OFR2."], "values": {"bulk_modulus_in_GPa": 90, "shear_modulus_in_GPa": 41, "Young's_modulus_in_GPa": 106}, "structure": {"cell": {"a": 3.991}, "sites": [["Al", "4a", 0, 0, 0]], "relaxed_in": "OFR2", "starting_structure": "a measured one from the Crystallography Open Database"}, "notes_on_the_results": {"notes": ["Elastic constants in GPa (atoms relaxed under strains of about 2%): C₁₁ = 137, C₁₂ = 66.2, C₄₄ = 44.6.", "A polycrystal, by Hill's mean: bulk modulus 89.8 GPa, shear modulus 40.7 GPa, Young's modulus 106 GPa, Poisson's ratio 0.30."]}, "run_times": {"this_calculation": ["The learned potential PET-OMat, finite-difference Hessian to precondition DFT's relaxation, 2 runs (1 atom): 1 s each on 4 vCPUs (Intel Xeon).", "VASP, OFR2 relaxation in a fixed cell for the elastic constants, 2 runs (1 atom, 29×29×29 k-mesh, 1 step): 49 to 61 s each on 16 vCPUs.", "Together these used 29 vCPU-minutes."]}}